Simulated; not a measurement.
{"formula": "NH4La(C2O4)(SO4)·H2O", "space_group": "P2_1/c", "property": "orbital make-up of the electronic states", "method": {"name": "r²SCAN+rVV10, with Löwdin's projections of the states", "program": "our DFT code", "known_error": "In our tests on 61 crystals, our DFT code and VASP agreed within 0.05 eV on a centre and 1 point on a share nine times in ten, but another choice of orbitals often changes a share by 10 to 60% of itself, and typically moves a centre by 0.1 eV, or by 0.3 for an early metal's d and 0.7 for a metal's p."}, "notes": ["Our DFT code projects the states on free atoms' orbitals, made orthogonal by Löwdin's method, and our own script averages over energy, so counts and shares are approximate.", "A shell's centre is the mean energy of the middle 80% of its filled states, over all its element's atoms, and its marks are the means around their 10% and 90% points. Its count includes its share of the bonds, so a formally empty shell has one too.", "Energies are from the valence-band top, and states are counted down to −12 eV. A shell may have gaps between its marks, so its centre is a mean and needn't be a level. Weight in a distant band can pull a mark far out, and the centre too.", "The shares of the highest filled and the lowest empty state are means over any states that are degenerate with them. Those within 0.3 eV can differ, since a flatter band nearby can outweigh that state.", "The rest of the states lies in shells that aren't named, such as most elements' outer s, or in no orbital, as between the atoms. Most metals' empty p shells aren't projected on, so their neighbours' counts and shares take in part of that weight.", "The d shell of La is wide enough to take in part of the neighbours' states, so its weight in the filled states can be too high.", "The f shell of La is empty in the free atom, so its count is mixed in from other states, and its weight in the filled states depends much on the projection.", "The remaining notes are on the crystal's structure and ground state.", "The gap in r²SCAN+rVV10 is typically 20 to 30% too narrow, by our tests."], "caution": "Some of these results are doubtful; see the notes after them.", "values": {"filled_shells": {"N 2p": {"electrons_per_atom": 4.2, "centre_eV": -7.06, "lower_mark_eV": -7.5, "upper_mark_eV": -5.3}, "H 1s": {"electrons_per_atom": 0.4, "centre_eV": -7.18, "lower_mark_eV": -7.8, "upper_mark_eV": -5.5}, "La 5d": {"electrons_per_atom": 1.1, "centre_eV": -3.92, "lower_mark_eV": -7.5, "upper_mark_eV": -0.8}, "La 4f": {"electrons_per_atom": 0.2, "centre_eV": -2.36, "lower_mark_eV": -6.4, "upper_mark_eV": -0.3}, "C 2p": {"electrons_per_atom": 1.8, "centre_eV": -6.29, "lower_mark_eV": -10.6, "upper_mark_eV": -2.7}, "S 3p": {"electrons_per_atom": 1.2, "centre_eV": -5.69, "lower_mark_eV": -6.4, "upper_mark_eV": -3.9}, "O 2p": {"electrons_per_atom": 4.8, "centre_eV": -2.86, "lower_mark_eV": -6.7, "upper_mark_eV": -0.3}}, "shares_within_0.3_eV_of_the_valence_band_top_percent": {"O 2p": 94, "C 2p": 1, "La 5d": 1, "N 2p": 1, "the rest": 2}, "shares_within_0.3_eV_of_the_conduction_band_bottom_percent": {"C 2p": 46, "O 2p": 41, "La 5d": 4, "La 4f": 2, "H 1s": 1, "the rest": 4}, "shares_of_the_highest_filled_state_percent": {"O 2p": 91, "C 2p": 4, "the rest": 4}, "shares_of_the_lowest_empty_state_percent": {"C 2p": 47, "O 2p": 38, "La 5d": 6, "H 1s": 3, "La 4f": 2, "the rest": 5}}, "structure": {"cell": {"a": 6.765, "b": 8.737, "c": 14.892, "beta": 112.23}, "sites": [["N", "4e", 0.0263, 0.1438, 0.2944], ["H", "4e", 0.0756, 0.6098, 0.2728], ["H", "4e", 0.0289, 0.0394, 0.9115], ["H", "4e", 0.0659, 0.6706, 0.1658], ["H", "4e", 0.1282, 0.0555, 0.3267], ["H", "4e", 0.1121, 0.236, 0.2862], ["H", "4e", 0.2592, 0.0348, 0.9107], ["La", "4e", 0.329, 0.2415, 0.5816], ["C", "4e", 0.3641, 0.5375, 0.7281], ["C", "4e", 0.4202, 0.045, 0.7846], ["S", "4e", 0.2581, 0.6677, 0.0246], ["O", "4e", 0.0581, 0.7422, 0.96], ["O", "4e", 0.167, 0.0912, 0.9367], ["O", "4e", 0.2208, 0.0404, 0.1659], ["O", "4e", 0.251, 0.5037, -0.0042], ["O", "4e", 0.2826, 0.1373, 0.7334], ["O", "4e", 0.2818, 0.6792, 0.1267], ["O", "4e", 0.348, 0.6048, 0.7992], ["O", "4e", 0.3976, 0.5459, 0.3459], ["O", "4e", 0.4408, 0.7443, 1.0118]], "relaxed_in": "r²SCAN+rVV10", "starting_structure": "a calculated one from the Materials Project"}, "ground_state": {"method": "r²SCAN+rVV10", "program": "our DFT code", "energy_above_hull_meV_per_atom": 24, "magnetic_order": "none"}, "notes_on_the_results": {"notes": ["What a shell has below the lowest energy that is counted, as in the 2s bands of N, O and F, is left out, so its count can be short. That limit may run through a band here, so the marks and centres of C 2p may depend on it.", "The remaining notes are on the crystal's structure and ground state.", "Started from a learned potential's guess instead, DFT relaxes the crystal into another form, with space group P2_1/c and 9.94 Å³ per atom, which is 5 meV per atom lower, and which the energy above the hull doesn't count."]}, "run_times": {"this_property": ["Our DFT code, r²SCAN+rVV10 single point with density of states (80 atoms, 36 k-points, 252-point k-mesh for the density of states): 3.6 min on 16 vCPUs (AMD EPYC)."]}}